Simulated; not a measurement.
{"formula": "Ag", "space_group": "Fm-3m", "property": "the elastic constants, and the bulk, shear and Young's moduli", "method": {"name": "small strains, starting from the crystal as relaxed in MS2", "program": "VASP 6.6.1", "run_in": "MS2", "as_run": ["VASP strained the relaxed crystal, in MS2."], "in_general": "The cell is strained slightly along each independent direction, its atoms are relaxed, and the elastic constants are read from the stresses, in the ground state's own method and magnetic order. The moduli are Hill's means for a dense polycrystal at 0 K. They say how a perfect crystal gives at first, and nothing of when it yields or breaks. Our DFT code, VASP or ABINIT gives the forces and stresses, and our own scripts fit the constants to them. Outside our DFT code they also relax the atoms, and they correct VASP's stress for its cutoff."}, "notes": ["VASP strained the relaxed crystal, in MS2."], "values": {"bulk_modulus_in_GPa": 118, "shear_modulus_in_GPa": 36, "Young's_modulus_in_GPa": 98}, "structure": {"cell": {"a": 4.06}, "sites": [["Ag", "4a", 0, 0, 0]], "relaxed_in": "MS2", "starting_structure": "a measured one from the Crystallography Open Database"}, "notes_on_the_results": {"notes": ["Elastic constants in GPa (atoms relaxed under strains of about 2%): C₁₁ = 144, C₁₂ = 106, C₄₄ = 55.3.", "A polycrystal, by Hill's mean: bulk modulus 118 GPa, shear modulus 36.0 GPa, Young's modulus 98.1 GPa, Poisson's ratio 0.36."]}, "run_times": {"this_calculation": ["The learned potential PET-OMat, finite-difference Hessian to precondition DFT's relaxation, 2 runs (1 atom): 1 s each on 4 vCPUs (AMD EPYC).", "VASP, MS2 relaxation in a fixed cell for the elastic constants, 2 runs (1 atom, 28×28×28 k-mesh, 1 step): 2.6 to 3.0 min each on 16 vCPUs.", "Together these used 91 vCPU-minutes."]}}